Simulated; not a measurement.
{"formula": "CaLaPt2", "space_group": "Fm-3m", "property": "relaxed structure and formation energy", "method": {"name": "r²SCAN", "program": "our DFT code", "known_error": "On alloys and other crystals with few anions or none in our tests, it missed measured formation enthalpies by 0.05 eV per atom and volumes by 1.5% on average. Its competing phases and elements may have used any of our builds. Put on one zero, their energies agreed within 0.13 meV per atom in nine of ten, but about one magnetic run in fifty ended in another state."}, "notes": ["A learned potential took the relaxation's first steps, and DFT finished it. No distortion of lower symmetry was looked for, except any that an order of spins or orbitals brings, so the crystal may be unstable against one.", "The values with spin–orbit coupling rest on a further run, with no atom moved. All the others leave it out. In our tests on six compounds, our DFT code and VASP differed by 0.01 eV per atom on average in the coupling's effect on the formation energy.", "The hull is built from a list of measured and predicted phases of these elements, in the same method. Most of those were relaxed by a learned potential and then loosely by DFT, which in a few left the potential's cell as it was.", "In our tests the cohesive energies of 22 transition metals missed by 0.4 eV per atom on average, and a compound carries its elements' errors in proportion.", "The states at the Fermi level are averaged over about 0.1 eV.", "The formation energy is relative to fcc Ca, double hcp La and fcc Pt."], "values": {"formation_energy_eV_per_atom": -1.089, "energy_above_hull_meV_per_atom": 59, "cohesive_energy_eV_per_atom": 5.43, "band_gap_eV": 0.0, "states_at_fermi_level_per_eV_per_atom": 0.45, "unenhanced_sommerfeld_coefficient_mJ_per_K2_per_mol_of_atoms": 1.07, "density_g_per_cm3": 10.41, "volume_Å3_per_atom": 22.69, "magnetic_order": "none", "formation_energy_with_spin_orbit_eV_per_atom": -1.034, "band_gap_with_spin_orbit_eV": 0.0, "states_at_fermi_level_with_spin_orbit_per_eV_per_atom": 0.45, "dimensions_of_bonding": 3, "is_polar": false, "nearest_neighbours_Å": {"Ca–Pt": 3.09, "La–Pt": 3.09}, "neighbours": {"Ca": "8 Pt at 3.09 Å and 6 La at 3.57 Å", "La": "8 Pt at 3.09 Å and 6 Ca at 3.57 Å", "Pt": "4 Ca at 3.09 Å, 4 La at 3.09 Å and 6 Pt at 3.57 Å"}, "lowest_mixture_of_other_formulas": [{"formula": "CaPt", "space_group": "P6_3/mmc", "share_of_atoms": 0.5, "formation_energy_eV_per_atom": -0.971, "structure_is_by_analogy": true}, {"formula": "LaPt", "space_group": "Cmcm", "share_of_atoms": 0.5, "formation_energy_eV_per_atom": -1.273, "structure_is_from": "the Materials Project"}], "energy_above_that_mixture_meV_per_atom": 33}, "structure": {"cell": {"a": 7.134}, "sites": [["Ca", "4a", 0, 0, 0], ["La", "4b", 0.5, 0.5, 0.5], ["Pt", "8c", 0.25, 0.25, 0.25]], "relaxed_in": "r²SCAN", "before_relaxation": {"source": "a calculated one from the Alexandria database", "space_group": "Fm-3m", "cell": {"a": 7.162}, "sites": [["Ca", "4a", 0, 0, 0], ["La", "4b", 0.5, 0.5, 0.5], ["Pt", "8c", 0.25, 0.25, 0.25]]}}, "notes_on_the_results": {"notes": ["The crystal lies 59 meV per atom above another structure of this formula, one from Alexandria in space group Amm2. That structure has a formation energy of −1.148 eV per atom and 24.0 Å³ per atom, and is listed with 4 atoms in its primitive cell. On its own mesh of k-points, that structure's gap is zero in r²SCAN.", "The relaxed crystal is itself among the listed phases, one built by analogy with a form of CaPmPt₂.", "No lower state came from starting with parallel or opposed spins."]}, "run_times": {"relaxation_and_ground_state": ["The learned potential PET-MAD, first guess at the structure, which DFT may not use (4 atoms): 15 s on 4 vCPUs (AMD EPYC).", "Our DFT code, r²SCAN single point, 9 runs: from 4 s (4 atoms, 7×7×7 k-mesh, light settings) to 26 s (8 atoms, 256 k-points, spin-polarised, light settings) on 4 vCPUs, summing to 90 s.", "Our DFT code, r²SCAN relaxation, 2 runs (4 atoms, 4 steps): 10 s (13×13×13 k-mesh) and 11 s (432 k-points) on 4 vCPUs (Intel Xeon).", "Our DFT code, r²SCAN single point with band energies (4 atoms, 8×8×8 k-mesh, bands at 96 k-points): 8 s on 4 vCPUs (Intel Xeon).", "Our DFT code, r²SCAN single point with density of states (4 atoms, 12×12×12 k-mesh): 12 s on 4 vCPUs (Intel Xeon).", "Our DFT code, r²SCAN+SOC single point with density of states (4 atoms, 12×12×12 k-mesh): 7 s on 16 vCPUs (AMD EPYC).", "Together these used 12 vCPU-minutes."]}}